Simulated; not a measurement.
{"material": "amorphous Hf₇₀Y₃₀ oxynitride with 40% N", "nominal_atomic_percent": {"Hf": 27.54, "N": 24.26, "O": 36.39, "Y": 11.8}, "how_its_cells_were_made": "The learned potential PET-MAD-S 1.6 cooled 6 melts of about 100 atoms (starting temperature 4400 to 4500 K) at 97 to 290 K/ps, with its pressure corrected to DFT's, to 45% of their starting temperature, and then to 300 K in a few ps. VASP, in r²SCAN+rVV10 without spin, then relaxed each glass's atoms and volume at 0 K. Springs kept the hot anions from pairing. So fast a quench leaves more disorder than a real glass has, and the composition may really crystallise or unmix.", "cell": "Number 3 of 6. One cell's values scatter about the glass's.", "atoms_in_the_cell": {"Hf": 29, "N": 25, "O": 37, "Y": 11}, "structure": {"method": "A learned potential's quench, last relaxed in r²SCAN+rVV10 by our DFT code.", "cubic_cell_side_angstrom": 11.199, "positions_angstrom": {"Hf": [[9.04, 7.56, 11.0], [7.52, 10.63, 9.1], [2.53, 10.83, 6.6], [6.94, 4.84, 10.63], [7.42, 1.52, 0.4], [10.07, 10.55, 0.02], [1.95, 5.65, 6.95], [3.84, 5.29, 9.94], [9.52, 2.61, 5.64], [10.81, 10.44, 4.98], [5.9, 7.83, 10.33], [4.28, 8.27, 7.26], [1.18, 9.73, 1.94], [1.88, 1.89, 0.15], [4.56, 0.8, 8.66], [2.14, 10.16, 9.89], [10.86, 8.59, 7.95], [9.58, 4.61, 2.27], [1.33, 2.89, 7.94], [10.06, 7.56, 2.73], [10.03, 2.98, 10.51], [5.47, 6.08, 5.19], [10.42, 0.42, 8.32], [5.05, 9.22, 4.37], [4.48, 10.96, 0.78], [1.23, 5.11, 0.74], [7.48, 7.63, 7.5], [2.97, 0.83, 3.46], [6.8, 6.31, 2.33]], "N": [[11.17, 5.86, 2.27], [5.4, 9.12, 0.6], [0.09, 10.18, 9.47], [1.06, 11.17, 3.72], [0.59, 0.32, 0.89], [3.25, 0.57, 10.39], [3.68, 6.5, 6.13], [10.68, 8.85, 1.18], [8.92, 10.37, 7.53], [5.97, 8.31, 6.07], [3.4, 9.99, 8.29], [9.44, 7.35, 7.12], [10.67, 8.53, 4.37], [2.74, 1.45, 7.6], [8.27, 9.38, 10.67], [8.99, 0.89, 9.93], [8.63, 5.99, 3.49], [10.3, 3.43, 3.92], [7.68, 6.7, 9.6], [10.77, 4.8, 10.78], [0.54, 10.3, 6.74], [0.53, 2.09, 9.69], [3.37, 9.22, 5.62], [5.45, 6.05, 0.43], [5.39, 7.52, 3.33]], "O": [[8.26, 5.55, 0.87], [6.09, 0.59, 10.23], [5.6, 4.62, 9.19], [5.21, 2.42, 7.83], [8.2, 7.92, 1.81], [5.8, 4.88, 3.25], [5.44, 4.17, 5.73], [0.86, 3.09, 1.63], [1.99, 3.75, 6.01], [2.47, 6.43, 11.06], [6.7, 10.3, 4.01], [2.08, 8.18, 2.85], [2.8, 5.28, 2.36], [9.14, 2.76, 1.14], [4.34, 7.17, 9.15], [7.66, 2.08, 6.08], [10.5, 7.49, 9.64], [0.29, 4.72, 7.78], [6.16, 0.58, 1.6], [3.93, 10.38, 2.75], [6.15, 11.18, 7.62], [2.76, 4.48, 8.47], [1.29, 7.56, 7.4], [8.83, 0.24, 1.51], [8.42, 3.77, 9.48], [6.3, 8.91, 8.68], [3.47, 1.53, 1.59], [3.87, 0.63, 5.2], [2.62, 9.38, 0.49], [6.39, 3.21, 0.58], [10.9, 1.94, 6.96], [6.96, 5.95, 6.64], [2.95, 3.79, 11.19], [3.21, 2.85, 3.77], [9.08, 4.28, 6.67], [9.45, 0.68, 4.6], [0.82, 5.92, 5.2]], "Y": [[1.73, 7.91, 4.93], [10.51, 1.47, 2.56], [4.37, 3.75, 1.97], [1.4, 4.26, 3.83], [3.93, 2.72, 6.01], [3.67, 7.44, 1.55], [7.43, 11.17, 5.87], [7.26, 9.85, 1.92], [9.79, 5.52, 8.71], [6.84, 3.79, 7.36], [9.78, 5.92, 5.43]]}}, "density": {"method": "The volume that VASP's r²SCAN+rVV10 gave after the learned potential's quench.", "known_error": "It was 4% from the measured density (root mean square) in 45 oxide glasses and dense films.", "g_per_cm3": 8.39}, "thermal_conductivity": {"method": "Calculated by the harmonic theory of Allen and Feldman, in r²SCAN+rVV10 without spin, by our plane-wave PAW DFT code. That relaxed the cell's atoms again at its volume, to 0.003 eV/Å, and found its force constants by perturbation theory, at 500 eV and Γ. They were interpolated to 4×4×4 wavevectors, with the long-ranged forces of the Born charges. A mode's diffusivity sums its couplings to the others by the heat flux, and we gave that sum's delta function a Gaussian's standard deviation of 1.1 meV, which is four spacings of the lower half of the modes. The modes have Bose–Einstein statistics, and the structure is frozen at every temperature. Anharmonicity, the long free paths of sound waves, any electrons' heat and a film's interfaces are left out.", "known_error": "It usually reads low, and it failed its check on films. For about 55 bulk oxide glasses at room temperature, it gave a median 0.8 of the measured value, and 0.65 to 1.1 for eight in ten. About a quarter of those were measured as diffusivities, which we multiplied by our own heat capacities. For 19 oxide and nitride films the median was 0.8 too, but that range was 0.5 to 1.6, and it predicted the changes between one laboratory's films no better than assuming none. In–Zn and In–Ga–Zn oxides read 0.45 to 0.75, and no oxide of Hf or Zr could be checked. Other temperatures are nearly unchecked, and the cold values can be much lower still, as Si₃N₄'s was at 100 K.", "at_300_k_w_per_m_k": 0.789, "along_x_y_and_z_at_300_k_w_per_m_k": [0.766, 0.838, 0.763], "by_temperature_w_per_m_k": {"100 K": 0.413, "150 K": 0.553, "200 K": 0.658, "250 K": 0.734, "300 K": 0.789, "400 K": 0.858, "500 K": 0.896, "600 K": 0.919}}, "dielectric_response": {"method": "Perturbation theory in r²SCAN+rVV10 by our DFT code, on a shifted 2×2×2 mesh, with the ions' part from the harmonic modes at Γ. One soft mode can dominate that part in a cell.", "known_error": "These weren't themselves checked against measurements. In 356 oxide cells both constants were a median 2% above those of a method in VASP, whose static constant erred by about 25% against measured oxides. That one was 1.6 to 1.8 times too high for five of nine films with much La or Zr, and only 0.4 to 0.6 of the four highest measured constants, those of Nb₂O₅, SrTa₂O₆, LaLuO₃ and a bismuth borate.", "electronic_dielectric_constant": 5.3, "static_dielectric_constant": 22.1, "mean_born_charges_e": {"Hf": 4.64, "N": -3.19, "O": -2.65, "Y": 3.91}}, "notes_on_the_results": {"remarks": ["1 of the 6 melts showed Bragg peaks at first, and ended amorphous only when cooled again, faster."]}, "run_times": ["r²SCAN+rVV10 relaxation, perturbation theory with a field and Allen–Feldman sums in our DFT code (102 atoms): 953 s on 16 vCPUs (AMD EPYC)."]}